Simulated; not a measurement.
{"material": "amorphous SiO₂/largely crystalline HfO₂ with an oxide layer of 50% Ga and 50% Sc", "family": "dipole layers between amorphous silica and largely crystalline hafnia", "design": {"dopant": "Ga", "codopant": "Sc", "share": 50}, "added_cations_1e14_per_cm2": {"Ga": 3.63, "Sc": 3.63}, "method": "Learned potentials made this structure. NEP89 quenched the two films, and PET-MAD relaxed them, and then, with every mass set to 25 u, melted the middle of the stack at 5000 K, held it at 3200 K for 4.5 ps, cooled it to 1400 K in 9 ps and then to 100 K, and relaxed it. r²SCAN at 500 eV (PAW, Γ point, dipole correction) then relaxed it for up to 12 steps, towards 0.12 eV/Å. Atoms tagged 0 stayed where the potentials put them, and those tagged 2 moved as one body. The undoped stacks' and crystalline oxides' values were calculated beforehand in the DFT code, with the same PAW files. A threshold shift is the vacuum step of a blank, which is the same stack with a layer of HfO₂, less this stack's.", "check_against_measurements": "This method missed its check: for six elements, differences between mean shifts were 0.32 V off, where 0.25 was allowed and predicting no change gives 0.44. That supports a large change's direction, and not its size. The other quantities are unchecked. No measured shift was compared for Ga. Measured with Sc alone, in other stacks: −0.05 V for a whole film of its oxide, with fixed charge taken out (Adachi et al., ECS Transactions 11(4), 157, 2007).", "limits": "There is no silicon channel, gate metal or fixed charge, and the layer was put at the interface by hand. The potentials have no explicit long-range electrostatics. PET-MAD's energies favour large dipoles more than r²SCAN's do, so it probably exaggerates differences between layers. The slab's free faces can set its gap. The melt's height is fixed by an assumed volume for each oxide, which the added thickness mostly repeats.", "note": "This is one small glass. Its step scatters from glass to glass by 0.6 to 1.2 V, depending on the layer, so only the mean of many is a prediction. A state's shares are as the DFT code divides it among the atoms, and another division would give other shares.", "zero_of_the_shifts": "The blank only adds HfO₂ to HfO₂, which should shift nothing, yet its vacuum step lies 0.26 ± 0.05 V from that of the stack with no layer, for an unknown cause. So the zero of these shifts is unsure by about that much, and those from the blank were mostly more negative than the measured ones. This layer's mean shift is negative from the blank and positive from the stack with no layer, so the calculation doesn't show which way it moves a threshold.", "threshold_shift_of_all_cells_V": {"mean": -0.052, "standard_error": 0.061, "cells": 126, "mean_from_the_stack_with_no_layer": 0.207}, "r2SCAN": {"vacuum_step_hafnia_less_silica_eV": -1.363, "slab_gap_eV": 4.212, "highest_filled_state_shares": {"O": 0.95, "Si": 0.02, "Hf": 0.03, "Ga": 0.0, "Sc": 0.0}, "lowest_empty_state_shares": {"O": 0.46, "Si": 0.01, "Hf": 0.29, "Ga": 0.17, "Sc": 0.08}, "threshold_shift_V": -0.245, "largest_force_left_eV_per_angstrom": 0.377, "dopants": {"Ga": {"effective_coordination_number": 4.29, "oxygen_bond_angstrom": 1.881, "share_of_its_oxygens_on_Si": 0.17, "share_of_its_oxygens_on_Hf": 0.78}, "Sc": {"effective_coordination_number": 4.83, "oxygen_bond_angstrom": 2.051, "share_of_its_oxygens_on_Si": 0.18, "share_of_its_oxygens_on_Hf": 0.71}}, "Si_O_Si_bridges": 46, "oxygens_on_one_Si": 5, "O_O_bonds": 0}, "structure_from_the_learned_potentials": {"cell_angstrom": [10.5, 10.5, 28.0], "elements": "O O O Si O Si O Si O O O Si Si O Si O Si O O Si O O O Si Si O O O Si Si O Si O Si O Si O Si O Si O O Si O Si O O O O Si O O O O O O O O O O Si O Si O Si O O O O O Si O Hf Hf O Hf O O O O O O Hf O Hf Hf O Hf O Hf O O O O O Hf Hf Hf O O Hf O Hf O O O O Hf Hf O O O Hf O O O Hf O O Hf O O O Hf O O O O O O Hf O Hf O O O Hf O O Hf O O Hf O Ga O Sc O O O O Sc O Sc Sc O O O O O Ga O Ga Ga", "tags": "11101001101000111110100100000011100101010110010010110101001111001000111022211212212212111122111211121212112121212212112221222121211121221212122111111111111111111111", "positions_angstrom": [[2.482, 5.891, 9.74], [3.651, 1.625, 11.416], [4.886, 0.28, 9.623], [3.048, 6.274, 8.243], [5.678, 5.763, 9.499], [3.704, 4.766, 5.778], [3.866, 1.414, 7.288], [3.722, 0.156, 10.705], [8.476, 10.036, 14.316], [5.513, 8.206, 5.163], [6.446, 4.632, 11.778], [8.765, 9.824, 6.096], [5.03, 0.634, 8.105], [2.208, 0.648, 5.34], [0.26, 8.937, 11.363], [4.268, 9.435, 11.629], [5.636, 7.208, 8.802], [6.784, 9.241, 12.318], [8.495, 1.665, 9.658], [8.962, 6.721, 6.287], [2.788, 6.531, 12.328], [8.94, 5.704, 7.567], [10.147, 10.12, 5.252], [1.7, 6.173, 11.163], [7.987, 1.631, 8.083], [7.657, 6.452, 5.317], [0.04, 3.918, 8.724], [5.44, 9.821, 7.214], [5.764, 9.775, 5.607], [8.961, 4.293, 8.364], [2.455, 10.25, 9.786], [5.617, 8.498, 11.442], [0.915, 1.491, 8.527], [3.611, 1.467, 5.688], [2.461, 5.691, 5.175], [4.266, 5.821, 12.48], [8.666, 0.412, 7.286], [9.174, 1.918, 11.103], [1.766, 6.825, 7.422], [1.11, 10.422, 8.88], [6.324, 6.992, 7.361], [7.861, 4.36, 9.568], [3.803, 3.135, 10.755], [6.371, 1.542, 8.156], [6.106, 6.777, 5.755], [8.71, 0.712, 12.083], [8.414, 3.063, 7.434], [5.112, 5.533, 5.352], [0.038, 9.79, 9.957], [1.471, 6.856, 5.813], [6.142, 8.313, 9.887], [9.3, 8.692, 12.062], [4.819, 0.511, 5.012], [0.771, 4.964, 11.709], [8.879, 8.308, 6.692], [5.217, 3.284, 9.936], [3.632, 4.993, 7.399], [3.628, 3.132, 5.366], [0.814, 7.5, 10.921], [0.269, 2.186, 10.875], [8.271, 9.765, 12.686], [5.26, 7.011, 11.937], [1.202, 9.896, 5.758], [1.726, 8.403, 5.278], [6.345, 4.475, 10.191], [1.096, 9.805, 7.362], [4.09, 7.516, 8.442], [7.354, 10.024, 5.279], [8.866, 3.246, 12.019], [2.472, 3.223, 9.803], [0.944, 2.786, 9.501], [10.402, 6.494, 5.545], [4.081, 9.379, 22.554], [9.338, 9.374, 22.567], [5.228, 0.626, 22.988], [3.03, 9.348, 18.838], [1.745, 4.23, 19.273], [0.302, 2.374, 21.17], [2.535, 7.94, 14.939], [5.554, 5.878, 21.169], [5.224, 4.129, 22.984], [2.575, 4.213, 15.21], [4.077, 5.876, 22.554], [8.084, 2.374, 20.984], [5.45, 0.676, 17.644], [1.419, 0.626, 21.452], [6.924, 7.631, 19.152], [0.417, 7.653, 17.478], [1.617, 9.313, 17.39], [8.411, 5.712, 18.913], [0.305, 9.376, 21.171], [8.079, 5.878, 20.983], [0.668, 0.538, 15.49], [6.967, 4.145, 19.42], [9.201, 1.92, 16.991], [1.414, 7.625, 21.448], [5.767, 7.789, 17.463], [2.927, 2.345, 18.755], [4.245, 7.633, 19.041], [2.788, 0.631, 22.927], [1.856, 9.742, 14.397], [10.481, 7.62, 22.982], [3.131, 5.972, 18.8], [5.224, 7.626, 22.985], [7.201, 5.414, 17.275], [6.484, 2.456, 17.492], [8.042, 0.626, 22.945], [3.217, 6.097, 15.405], [4.079, 2.376, 22.556], [4.196, 4.129, 18.604], [2.827, 5.873, 20.965], [7.172, 7.523, 15.834], [1.415, 4.124, 21.449], [2.833, 9.387, 20.967], [9.534, 9.461, 17.221], [5.559, 9.379, 21.175], [8.197, 2.242, 18.781], [4.198, 0.667, 19.17], [2.784, 4.127, 22.923], [9.336, 2.372, 22.566], [0.299, 5.873, 21.166], [9.429, 7.563, 18.891], [8.039, 7.627, 22.94], [6.669, 4.127, 21.466], [10.481, 4.123, 22.984], [7.584, 2.482, 14.51], [2.832, 2.374, 20.966], [1.938, 6.193, 17.174], [2.785, 7.628, 22.917], [1.683, 0.688, 19.237], [8.286, 9.431, 18.881], [3.005, 0.801, 14.371], [9.333, 5.872, 22.565], [6.859, 0.592, 19.298], [8.038, 4.125, 22.94], [8.088, 9.384, 20.984], [2.124, 2.306, 15.362], [10.485, 0.623, 22.987], [1.684, 7.597, 19.32], [6.674, 0.627, 21.469], [4.644, 5.673, 14.038], [5.558, 2.376, 21.176], [6.669, 7.627, 21.466], [9.436, 3.887, 19.075], [5.885, 4.178, 17.877], [1.159, 9.63, 12.541], [9.226, 1.639, 15.0], [3.857, 4.329, 11.855], [9.916, 5.567, 17.308], [0.336, 2.833, 14.232], [9.871, 7.585, 15.648], [8.623, 6.032, 15.703], [4.471, 9.369, 17.259], [0.291, 0.57, 17.625], [7.437, 3.949, 13.304], [4.555, 6.197, 16.928], [3.736, 1.81, 16.936], [6.982, 9.663, 17.226], [1.295, 2.599, 17.322], [9.41, 0.609, 19.188], [10.327, 4.121, 12.992], [8.984, 5.074, 14.0], [0.407, 4.12, 17.97], [8.412, 8.908, 15.781]]}, "structure_after_r2SCAN": {"cell_angstrom": [10.5, 10.5, 28.0], "elements": "O O O Si O Si O Si O O O Si Si O Si O Si O O Si O O O Si Si O O O Si Si O Si O Si O Si O Si O Si O O Si O Si O O O O Si O O O O O O O O O O Si O Si O Si O O O O O Si O Hf Hf O Hf O O O O O O Hf O Hf Hf O Hf O Hf O O O O O Hf Hf Hf O O Hf O Hf O O O O Hf Hf O O O Hf O O O Hf O O Hf O O O Hf O O O O O O Hf O Hf O O O Hf O O Hf O O Hf O Ga O Sc O O O O Sc O Sc Sc O O O O O Ga O Ga Ga", "tags": "11101001101000111110100100000011100101010110010010110101001111001000111022211212212212111122111211121212112121212212112221222121211121221212122111111111111111111111", "positions_angstrom": [[2.568, 5.878, 9.77], [3.605, 1.506, 11.344], [4.897, 0.216, 9.605], [3.048, 6.274, 8.243], [5.554, 5.693, 9.378], [3.704, 4.766, 5.778], [3.866, 1.414, 7.288], [3.705, 0.041, 10.655], [8.403, 10.101, 14.101], [5.513, 8.206, 5.163], [6.194, 4.747, 11.619], [8.765, 9.824, 6.096], [5.03, 0.634, 8.105], [2.208, 0.648, 5.34], [0.29, 8.885, 11.386], [4.226, 9.308, 11.554], [5.621, 7.187, 8.776], [6.759, 9.321, 12.175], [8.486, 1.652, 9.628], [8.962, 6.721, 6.287], [3.062, 6.236, 12.416], [8.94, 5.704, 7.567], [10.147, 10.12, 5.252], [1.878, 6.123, 11.25], [7.987, 1.631, 8.083], [7.657, 6.452, 5.317], [0.04, 3.918, 8.724], [5.44, 9.821, 7.214], [5.764, 9.775, 5.607], [8.961, 4.293, 8.364], [2.456, 10.18, 9.714], [5.621, 8.449, 11.401], [0.806, 1.431, 8.585], [3.611, 1.467, 5.688], [2.461, 5.691, 5.175], [4.658, 5.499, 12.292], [8.666, 0.412, 7.286], [9.115, 1.977, 11.061], [1.766, 6.825, 7.422], [1.079, 10.363, 8.882], [6.324, 6.992, 7.361], [7.803, 4.364, 9.53], [3.774, 2.984, 10.656], [6.371, 1.542, 8.156], [6.106, 6.777, 5.755], [8.79, 0.718, 12.003], [8.414, 3.063, 7.434], [5.112, 5.533, 5.352], [0.052, 9.668, 9.943], [1.471, 6.856, 5.813], [6.17, 8.242, 9.861], [9.262, 8.623, 11.94], [4.819, 0.511, 5.012], [0.795, 5.002, 11.671], [8.879, 8.308, 6.692], [5.199, 3.172, 9.838], [3.632, 4.993, 7.399], [3.628, 3.132, 5.366], [1.06, 7.511, 11.1], [0.209, 2.299, 10.898], [8.268, 9.763, 12.504], [5.367, 6.989, 11.98], [1.202, 9.896, 5.758], [1.726, 8.403, 5.278], [6.255, 4.417, 10.023], [1.096, 9.805, 7.362], [4.09, 7.516, 8.442], [7.354, 10.024, 5.279], [8.624, 3.29, 11.88], [2.463, 3.14, 9.698], [0.912, 2.762, 9.49], [10.402, 6.494, 5.545], [3.878, 9.467, 22.053], [9.135, 9.462, 22.065], [5.025, 0.714, 22.487], [2.864, 9.448, 18.308], [1.555, 4.334, 18.798], [0.098, 2.462, 20.669], [2.748, 7.892, 14.576], [5.35, 5.966, 20.668], [5.021, 4.217, 22.482], [2.444, 4.248, 14.749], [3.874, 5.964, 22.052], [7.881, 2.462, 20.482], [5.286, 0.801, 17.152], [1.216, 0.714, 20.951], [6.727, 7.715, 18.654], [0.318, 7.673, 17.036], [1.578, 9.334, 16.702], [8.277, 5.779, 18.445], [0.101, 9.464, 20.67], [7.876, 5.966, 20.482], [0.522, 0.679, 15.16], [6.743, 4.286, 18.912], [9.038, 2.031, 16.567], [1.21, 7.713, 20.947], [5.589, 7.902, 16.996], [2.779, 2.442, 18.288], [4.05, 7.72, 18.498], [2.584, 0.719, 22.426], [1.837, 9.685, 14.416], [10.278, 7.709, 22.48], [3.004, 6.002, 18.314], [5.02, 7.715, 22.484], [7.237, 5.363, 16.749], [6.268, 2.603, 17.016], [7.839, 0.715, 22.444], [3.271, 6.02, 14.866], [3.875, 2.464, 22.055], [4.023, 4.162, 18.201], [2.624, 5.961, 20.464], [7.035, 7.588, 15.451], [1.212, 4.212, 20.948], [2.629, 9.475, 20.465], [9.466, 9.522, 16.861], [5.356, 9.467, 20.674], [7.97, 2.367, 18.292], [4.024, 0.755, 18.68], [2.581, 4.216, 22.421], [9.132, 2.46, 22.065], [0.096, 5.961, 20.665], [9.246, 7.619, 18.409], [7.835, 7.715, 22.438], [6.466, 4.215, 20.964], [10.278, 4.211, 22.483], [7.363, 2.406, 14.223], [2.628, 2.462, 20.464], [1.94, 6.283, 16.655], [2.582, 7.716, 22.416], [1.509, 0.703, 18.732], [8.136, 9.53, 18.432], [2.924, 0.751, 14.156], [9.13, 5.96, 22.064], [6.659, 0.694, 18.8], [7.834, 4.214, 22.438], [7.884, 9.472, 20.482], [1.972, 2.333, 14.94], [10.282, 0.711, 22.485], [1.494, 7.73, 18.809], [6.47, 0.716, 20.968], [5.026, 5.257, 13.881], [5.355, 2.464, 20.674], [6.465, 7.715, 20.965], [9.261, 3.964, 18.622], [5.679, 4.373, 17.317], [1.061, 9.663, 12.573], [9.115, 1.647, 14.579], [3.829, 4.1, 11.789], [9.886, 5.671, 16.881], [0.154, 2.898, 13.928], [9.786, 7.698, 15.211], [8.518, 6.15, 15.312], [4.34, 9.494, 16.771], [0.092, 0.705, 17.21], [7.083, 3.982, 13.303], [4.603, 6.062, 16.558], [3.581, 1.93, 16.488], [6.873, 9.758, 16.764], [1.15, 2.676, 16.89], [9.196, 0.733, 18.749], [10.112, 4.193, 12.748], [8.739, 5.088, 13.709], [0.225, 4.15, 17.51], [8.28, 8.963, 15.488]]}, "run_times": ["melt and quench of 2 cells with the learned potential PET-MAD, 64 runs (164 atoms): 2,582 to 6,351 s each on 4 vCPUs (AMD EPYC, Intel Xeon).", "r²SCAN relaxation, 127 runs (164 atoms): 113 to 1,102 s each on 16 vCPUs (AMD EPYC, Intel Xeon).", "HSE06 single point, 4 runs (164 atoms): 692 to 893 s each on 16 vCPUs (AMD EPYC, Intel Xeon)."]}